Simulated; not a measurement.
{"formula": "ZnMoN2", "space_group": "P6_3mc", "property": "infrared spectrum", "method": {"name": "r²SCAN, from the harmonic vibrations at Γ and the Born charges", "program": "dft", "known_error": "In our tests of r²SCAN on 200 measured infrared and Raman lines of 41 crystals, half of the frequencies were within 1.6% and nine in ten within 7%, soft ones worst, but no intensity was compared with a measurement."}, "notes": ["By symmetry, the optical modes are 4E2, seen in Raman spectra alone; 3A1 + 3E1, seen in both Raman and infrared spectra; and 4B1, seen in neither.", "The lines are at their harmonic, transverse frequencies. Stability away from Γ wasn't calculated. Only some are described one by one, mostly the strongest. Intensities are areas, averaged over directions and for a mole of the formula as it's written. A relative one has the largest as 100, and is null where symmetry forbids the line. Brackets give the direction of the field that is absorbed. Only the main shares of the kinetic energy are given. A line with no motion named may still stretch bonds."], "caution": "The crystal's structure or ground state is in some doubt; see the notes after the results.", "structure": {"cell": {"a": 2.915, "c": 11.409}, "sites": [["Zn", "2b", "1/3", "2/3", 0], ["Mo", "2b", "1/3", "2/3", 0.2294], ["N", "2b", "1/3", "2/3", 0.6125], ["N", "2b", "1/3", "2/3", 0.8355]], "relaxed_in": "r²SCAN", "starting_structure": "a calculated one from the Materials Project"}, "values": {"infrared_active_lines": 6, "strongest_line_cm-1": null}, "ground_state": {"method": "r²SCAN", "program": "dft", "energy_above_hull_meV_per_atom": 8, "magnetic_order": "none"}, "notes_on_the_results": {"notes": ["In r²SCAN the gap is only 0.07 eV, which is too small for us to rely on the response to a field. So the spectrum's numbers are only as calculated, and none but the number of lines counts as a value.", "Of the other modes, the infrared spectrum forbids those at 92, 229, 292, 485, 564 and 681 cm⁻¹.", "The Born charges, as means over directions and each element's atoms, are 2.14 for Zn, 0.87 for Mo and −1.50 for N.", "The remaining notes are on the crystal's structure and ground state.", "In r²SCAN, a gap as narrow as this crystal's is often half the real one, or less."]}, "run_times": {"this_property": ["r²SCAN DFPT Γ-point phonons, permittivity and Born charges with their ground state (8 atoms, 363 k-points, 576-point k-mesh for the field's response in a reduced basis): 71 s on 16 vCPUs (AMD EPYC)."]}}